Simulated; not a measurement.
{"formula": "Ca2MgRhO6", "space_group": "C2/m", "property": "effective masses", "method": {"name": "r²SCAN without spin–orbit coupling or phonons, as the bare bands' conductivity masses, averaged over each edge's carriers at 300 K", "program": "The DFT code and BoltzTraP2 26.3.1", "known_error": "We have no test on magnets or on bands as narrow as its holes', whose masses depend strongly on the functional, and whose real carriers often hop as small polarons."}, "notes": ["A carrier's mass is the harmonic mean over directions.", "The distance to the next band is the least at one k-point, among the states within 0.1 eV of the edge.", "The masses are averaged over magnetic domains.", "The moments are held in their order, which a real crystal may have lost at 300 K. Another order, even of nearly the same energy, can halve or double a heavy mass.", "The remaining notes are on the crystal's structure and ground state.", "r²SCAN can choose the wrong magnetic order, or give one to a crystal that really has none."], "caution": "Some of these results are doubtful; see the notes after them.", "structure": {"cell": {"a": 9.363, "b": 5.431, "c": 5.482, "beta": 125.06}, "sites": [["Ca", "4i", 0.2491, 0, 0.7335], ["Mg", "2a", 0, 0, 0], ["Rh", "2d", 0, 0.5, 0.5], ["O", "4i", 0.2602, 0, 0.1663], ["O", "8j", 0.0521, 0.2543, 0.3112]], "relaxed_in": "r²SCAN", "starting_structure": "a calculated one from the Alexandria database"}, "values": {"electron_mass_mₑ": 0.86, "electron_masses_by_direction_mₑ": {"normal to the bc plane": 0.59, "along c": 1.1, "along b": 1.1}, "electron_density_of_states_mass_mₑ": 1.6, "effective_density_of_conduction_states_at_300_K_per_cm3": 5.1e+19, "distance_to_the_next_conduction_band_of_its_spin_eV": 0.41, "hole_mass_mₑ": 3.0, "hole_masses_by_direction_mₑ": {"at 24° from [101]": 1.9, "along b": 3.5, "at 10° from [10−1]": 5.8}, "hole_density_of_states_mass_mₑ": 3.1, "effective_density_of_valence_states_at_300_K_per_cm3": 1.4e+20, "distance_to_the_next_valence_band_of_its_spin_eV": 0.14}, "ground_state": {"method": "r²SCAN", "program": "dft", "energy_above_hull_meV_per_atom": 44, "magnetic_order": "antiferromagnetic"}, "notes_on_the_results": {"notes": ["HSE06 puts a band edge in another valley, so the masses may differ from these.", "The gap of these bands, 0.31 eV, is well under HSE06's, 1.30, but HSE06 can overstate the gaps of such compounds, so either may be the nearer.", "The real crystal may be a metal, without these band edges.", "The magnetic cell is twice as large as the crystal's primitive cell. That folds the bands, so the next band can be the same one, brought from another wavevector.", "The remaining notes are on the crystal's structure and ground state.", "In its magnetic order, a distortion shifts atoms by up to 0.02 Å, which is averaged out in the structure that is given.", "Without a U, the gap in r²SCAN of a compound with moments on an open d shell can be several times too narrow.", "The ground state leaves out spin–orbit coupling, which is strong on Rh, and can change or remove the moments, and with them the order and any gap."]}, "run_times": {"this_property": ["r²SCAN single point with band energies, 5 runs (20 atoms, 180 k-points, spin-polarised): from 33 s (bands at 122 k-points) to 43 s (bands at 300 k-points) on 16 vCPUs (AMD EPYC), summing to 3.1 min.", "BoltzTraP2, band interpolation and Boltzmann transport (20 atoms, 14 bands, 647 irreducible k-points): 13 s on 4 vCPUs (AMD EPYC).", "Together these used 51 vCPU-minutes."]}}